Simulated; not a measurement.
{"title": "an adsorbed MoO taking O from the terrace, and leaving as MoO₂, on Mo(110) with 9 O on the cell's terrace", "sort": "a metal adatom's uptake of a ligand, and its desorption", "process": "chemical etching, by neutral molecules or atoms in a vacuum, with no ions, light or solvent", "equation": "*MoO + *O → MoO₂(g)", "notation": "A star marks an atom or group that is bound to the metal, and (g) one molecule in the gas. The adatom is written with every ligand that touches it, whether or not that also touches the terrace.", "surface": "Mo(110), with one Mo adatom as *MoO, and 9 further O on the terrace in each cell (8.0 per nm²). A learned potential relaxed 240 arrangements, and DFT 3 of the lowest that have just those ligands on the adatom, a further O near it and a whole terrace. The lowest that kept those ligands and the terrace in DFT began the search for paths. But the energies count from a form that r²SCAN+rVV10 puts about 0.45 eV lower. It came from a later check, which compared the minima that DFT had already met with any new ones that a learned potential proposed and DFT relaxed, with the further O at any distance. Another may be lower still.", "series": [{"series": "A metal's adatom takes a ligand from the terrace and desorbs (the element that it takes: O; the atoms of that element that it already has: 1; its other ligands, which are O atoms: 0; the atoms of that element on the cell's terrace: 9)", "what_changes": "the metal and its face", "here": "Mo on Mo(110)"}, {"series": "A metal's adatom takes a ligand from the terrace and desorbs (the metal and its face: Mo on Mo(110); the element that it takes: O; its other ligands, which are O atoms: 0; the atoms of that element on the cell's terrace: 9)", "what_changes": "the atoms of that element that it already has", "here": 1}, {"series": "A metal's adatom takes a ligand from the terrace and desorbs (the metal and its face: Mo on Mo(110); the element that it takes: O; the atoms of that element that it already has: 1; its other ligands, which are O atoms: 0)", "what_changes": "the atoms of that element on the cell's terrace", "here": 9}], "method": {"slab": "The slab was cut from the bulk crystal, with 4 atomic layers. The lowest 2 are held at the bulk's places. For this record DFT relaxed all but the 32 held atoms of the slab's 75 (Mo₆₅O₁₀), in a periodic cell of 10.89 by 10.89 Å at 109° (1.12 nm²) that is 22.5 Å high.", "dft": "Plane-wave PAW DFT, with a cutoff of 540 eV (around which the plane waves fade out), a 3×3 mesh of k-points centred on Γ, Gaussian smearing of 0.2 eV and a dipole correction. Each gas is one molecule in a box, at the same cutoff. Structures were converged on r²SCAN+rVV10's own forces, to 0.03 eV/Å unless a doubt says otherwise, by our optimiser, in which a learned potential only chooses the next point. Each energy is then a single point with a search for lower electronic states, magnetic ones included. The values in rev-vdW-DF2 and RPBE are such single points on r²SCAN+rVV10's structures, and not those methods' own minima or saddles. RPBE has no dispersion term, so can put a state that dispersion binds, as it does a large adsorbed molecule, far too high.", "search": "Paths were searched with the potential PET-MAD (PET-MAD-S 1.6, learned from r²SCAN without spin), with D3(BJ) added. From 4 choices of reacting atoms it relaxed 384 poses with the bonds half made, tried to climb from 15 of them to saddles, and drove the bonds from 40 other starts, and found 55 paths, repeats included. The choices were of these sorts: with O pulled along the terrace; with O pulled off the terrace. 6 of the lowest paths were then tried in DFT. Each saddle has a negative curvature in DFT, and was followed down on both sides. A lower path, or another reaction altogether, may exist. Beside those counts, a second search from 49 new starts, with another learned potential, offered DFT three further paths. A further search with the first potential set a terrace's O down all around the group, and pulled it in from 7 places where it came to rest. DFT found no sound and clearly lower path from those. The path from those searches leaves out a move of over 1 Å on the terrace. So a learned potential tried 238 hops, turns and uptakes, in search of a whole route, with any minima that the terrace's symmetry or an exchange of like atoms relates taken as one. DFT sized 1 route, by a few steps of relaxation at new minima, and across the proposed modes of new saddles. The record gives the best that DFT then followed, with each saddle converged and followed down on both sides. ", "zero_point_terms": "They are harmonic, from the vibrations of 8 atoms at and around the reacting bonds, with all the others held.", "warnings": "The optimiser's points go through the program's interface for dynamics, which can warn of a trajectory's energy whenever the search jumps to an unrelated structure. A real change of electronic state at a given structure shows against its single point, and is then listed as a doubt."}, "known_errors": ["This sort of step hasn't been checked against measurements. In a related check of 14 measured bonds of H, O, Cl and I atoms to metals, r²SCAN+rVV10 overbound by a mean 12% (28% in the four with a halogen), where RPBE erred by 5%.", "In 25 such steps whose site and path were searched again, from other seeds and harder, the barrier moved by a mean 0.09 eV (16%). It fell by 0.1 to 0.2 eV in four, and rose by 0.1 to 0.5 eV in six. ", "Energies are electronic ones, extrapolated to no smearing, with no zero-point, thermal or entropy terms and no spin–orbit coupling. They hold for this slab and coverage, and the slab's size wasn't varied for this case.", "The adatom stands for one that a step edge, an ion or earlier etching has supplied, and the cost of making it isn't included. Real metals often etch through a thicker reacted layer, or as dimers and trimers, which weren't calculated."], "doubts": ["The leaving molecule has an open shell, for which semilocal DFT without spin–orbit coupling is less sure. That bears only on the energies to the gas."], "reacting_bonds": {"mechanism_searched": "The adatom binds one more O, which may also stay bound to the terrace. The path ends at the adsorbed MoO₂, if that has a minimum, and the desorption is then given only as an energy.", "bonds_to_form": ["Mo65–O67"], "bonds_free_to_break_or_stay": ["Mo60–O67", "Mo61–O67", "Mo64–O67"]}, "outcome": "One saddle was found on the path. The step's largest rise is from the surface before the step to the products apart. At the path's end the new ligand is on 1 terrace atom.", "values": [{"quantity": "barrier", "definition": "The energy of the saddle less that of the surface before the step.", "eV": {"r²SCAN+rVV10": 0.56, "rev-vdW-DF2": 0.5, "RPBE": 0.42}, "agreement": "The slab's 2 methods with dispersion span 0.06 eV, or 11% of r²SCAN+rVV10's value.", "zero_point_term_to_add_eV": {"r²SCAN+rVV10": -0.03}}, {"quantity": "reverse barrier", "definition": "The energy of the saddle less that of the path's end.", "eV": {"r²SCAN+rVV10": 0.51, "rev-vdW-DF2": 0.52, "RPBE": 0.54}, "agreement": "The slab's 2 methods with dispersion span 0.01 eV, or 2% of r²SCAN+rVV10's value.", "zero_point_term_to_add_eV": {"r²SCAN+rVV10": -0.02}}, {"quantity": "largest rise", "definition": "Each method's own largest rise from one state to a later one, between the reactants and the products, among the states that it calculated. In r²SCAN+rVV10 it's from the surface before the step to the products apart.", "eV": {"r²SCAN+rVV10": 5.05, "rev-vdW-DF2": 4.83, "RPBE": 3.32}, "agreement": "The slab's 2 methods with dispersion span 0.22 eV, or 4% of r²SCAN+rVV10's value.", "zero_point_term_to_add_eV": {"r²SCAN+rVV10": -0.05}}, {"quantity": "reaction energy", "definition": "The energy of the products apart less that of the surface before the step. It's negative where the step releases energy. The surface after is the lowest of 4 relaxed forms.", "eV": {"r²SCAN+rVV10": 5.05, "rev-vdW-DF2": 4.8, "RPBE": 3.2}, "agreement": "The slab's 2 methods with dispersion agree on the sign, and span 0.25 eV, or 5% of r²SCAN+rVV10's value. RPBE, without dispersion, has the same sign as r²SCAN+rVV10.", "zero_point_term_to_add_eV": {"r²SCAN+rVV10": -0.05}}, {"quantity": "reaction energy before anything leaves", "definition": "The energy of the path's end less that of the surface before the step. The path's end may not be the adsorbed product's lowest form.", "eV": {"r²SCAN+rVV10": 0.05, "rev-vdW-DF2": -0.02, "RPBE": -0.12}, "agreement": "The slab's 2 methods with dispersion lie on both sides of zero, and span 0.07 eV. RPBE, without dispersion, has the opposite sign to r²SCAN+rVV10.", "zero_point_term_to_add_eV": {"r²SCAN+rVV10": -0.01}}, {"quantity": "desorption energy of what leaves", "definition": "The energy of the products apart less that of the path's end. It includes the surface's relaxation afterwards, and no barrier to it was searched for. The path's end may not be the adsorbed product's lowest form.", "eV": {"r²SCAN+rVV10": 5.0, "rev-vdW-DF2": 4.83, "RPBE": 3.32}, "agreement": "The slab's 2 methods with dispersion agree on the sign, and span 0.17 eV, or 3% of r²SCAN+rVV10's value. RPBE, without dispersion, has the same sign as r²SCAN+rVV10.", "zero_point_term_to_add_eV": {"r²SCAN+rVV10": -0.04}}, {"quantity": "reaction energy to the lowest adsorbed product found", "definition": "The energy of the lowest adsorbed product found, less that of the surface before the step. It came from a later check, which compared the minima that DFT had already met with any new ones that a learned potential proposed and DFT relaxed. No path to it is given. In it the adatom is on 4 terrace atoms, and has O at 2.10 Å (on 3 terrace atoms) and O at 2.15 Å (on 3 terrace atoms).", "eV": {"r²SCAN+rVV10": -0.1, "rev-vdW-DF2": -0.16, "RPBE": -0.13}, "agreement": "The slab's 2 methods with dispersion agree on the sign, and span 0.06 eV. RPBE, without dispersion, has the same sign as r²SCAN+rVV10."}, {"quantity": "desorption energy from the lowest adsorbed product found", "definition": "The energy of the products apart less that of this adsorbed product. No barrier to it was searched for.", "eV": {"r²SCAN+rVV10": 5.15, "rev-vdW-DF2": 4.97, "RPBE": 3.33}, "agreement": "The slab's 2 methods with dispersion agree on the sign, and span 0.18 eV, or 3% of r²SCAN+rVV10's value. RPBE, without dispersion, has the same sign as r²SCAN+rVV10."}], "rate_constants": {"about": "log₁₀ of rates in s⁻¹ over one saddle at one site, by harmonic transition-state theory. Each takes its method's energies, and r²SCAN+rVV10's quantum vibrations of the atoms that the zero-point terms cover, with those under 50 cm⁻¹ raised to that. The spread is that of the methods with dispersion. It isn't the whole error, since tunnelling, other paths, anharmonic motion and the other atoms' entropy are left out. None is given where a barrier is too low for the theory, or from a molecule that the method binds by under 3kT. They haven't been checked against measurements, and aren't rates of growth or etching.", "tables": [{"of": "From the surface before the step over the saddle. The products lie above this saddle, so the whole step can be far slower.", "rates": [{"celsius": 25, "log10_per_second": {"r²SCAN+rVV10": 3.8, "rev-vdW-DF2": 4.8, "RPBE": 6.1}, "spread_in_decades": 1.0}, {"celsius": 250, "log10_per_second": {"r²SCAN+rVV10": 7.8, "rev-vdW-DF2": 8.4, "RPBE": 9.1}, "spread_in_decades": 0.6}, {"celsius": 600, "log10_per_second": {"r²SCAN+rVV10": 9.9, "rev-vdW-DF2": 10.3, "RPBE": 10.7}, "spread_in_decades": 0.4}]}, {"of": "Backwards from the path's end over the saddle.", "rates": [{"celsius": 25, "log10_per_second": {"r²SCAN+rVV10": 4.0, "rev-vdW-DF2": 3.9, "RPBE": 3.6}, "spread_in_decades": 0.1}, {"celsius": 250, "log10_per_second": {"r²SCAN+rVV10": 7.7, "rev-vdW-DF2": 7.6, "RPBE": 7.5}, "spread_in_decades": 0.1}, {"celsius": 600, "log10_per_second": {"r²SCAN+rVV10": 9.7, "rev-vdW-DF2": 9.6, "RPBE": 9.5}, "spread_in_decades": 0.1}]}]}, "notes": ["In the surface after the step the other adsorbed O atoms are in the lowest arrangement that was relaxed for this record, so the energies to the gas include their rearranging."], "states": {"about": "All of these are r²SCAN+rVV10's, unless a key names another method. An atom's number is its place in the cell, and a bonded neighbour is any atom within about 1.3 times the sum of the covalent radii, which at a saddle can be a mere contact. Energies count from the surface before the step, with any arriving gas far away. An imaginary wavenumber is from DFT's curvature along a direction that the optimiser's model gave, so its size is a lower limit. Atoms' moments are Hirshfeld's. Where a molecule has no bound empty level, its LUMO is a state of its box. A d band's centre is taken from 10 eV below the Fermi level to 5 eV above. The dipole is the whole cell's, and is positive where its positive end is on top.", "in_order": [{"state": "the surface before the step", "is": "a minimum", "energy_eV": 0.0, "lengths_Å": {"Mo65–O67": 3.3, "Mo60–O67": 2.05, "Mo61–O67": 2.06, "Mo64–O67": 2.01}, "bonded_neighbours_Å": {"Mo60": "O74 2.02, O67 2.05, O71 2.06, 10 Mo at 2.67 to 3.17", "Mo61": "O67 2.06, 11 Mo at 2.45 to 3.24", "Mo64": "O67 2.01, O75 2.06, 10 Mo at 2.66 to 3.16", "Mo65": "O66 2.05, Mo61 2.45, Mo50 2.46, Mo62 2.80, Mo49 2.81", "O67": "Mo64 2.01, Mo60 2.05, Mo61 2.06"}, "bader_charges_e": {"Mo60": 0.95, "Mo61": 0.42, "Mo64": 0.62, "Mo65": 0.39, "O67": -1.08}, "work_function_eV": 4.8, "d_band_centres_from_the_fermi_level_eV": {"Mo60": -0.51, "Mo61": -0.53, "Mo64": -0.39, "Mo65": -0.21}, "dipole_e_Å": -0.03}, {"state": "the path's start", "is": "a minimum", "energy_eV": 0.0, "lengths_Å": {"Mo65–O67": 3.3, "Mo60–O67": 2.05, "Mo61–O67": 2.06, "Mo64–O67": 2.01}}, {"state": "the saddle", "is": "a saddle", "energy_eV": 0.56, "lengths_Å": {"Mo65–O67": 1.95, "Mo60–O67": 3.11, "Mo61–O67": 2.02, "Mo64–O67": 2.45}, "angles_deg": {"Mo60–O67–Mo65": 145, "Mo61–O67–Mo65": 76, "Mo64–O67–Mo65": 118}, "imaginary_wavenumber_per_cm": 72, "bonded_neighbours_Å": {"Mo60": "O74 2.00, O71 2.06, 10 Mo at 2.65 to 3.13", "Mo61": "O67 2.02, 11 Mo at 2.44 to 3.33", "Mo64": "O75 2.04, O67 2.45, 10 Mo at 2.65 to 3.26", "Mo65": "O66 1.94, O67 1.95, Mo61 2.44, Mo49 2.59, Mo50 2.71, Mo62 3.05", "O67": "Mo65 1.95, Mo61 2.02, Mo64 2.45"}, "bader_charges_e": {"Mo60": 0.64, "Mo61": 0.33, "Mo64": 0.49, "Mo65": 0.94, "O67": -1.06}, "work_function_eV": 4.96, "dipole_e_Å": -0.12, "other_bonds_since_the_reactants": "Mo51–O66 parted"}, {"state": "the path's end", "is": "a minimum", "energy_eV": 0.05, "lengths_Å": {"Mo65–O67": 1.83, "Mo60–O67": 3.64, "Mo61–O67": 2.03, "Mo64–O67": 3.56}, "bonded_neighbours_Å": {"Mo60": "O74 2.01, O71 2.05, 10 Mo at 2.65 to 3.13", "Mo61": "O67 2.03, 11 Mo at 2.54 to 3.32", "Mo64": "O75 2.02, 10 Mo at 2.65 to 3.16", "Mo65": "O67 1.83, O66 2.04, Mo61 2.54, Mo50 2.59, Mo62 2.67, Mo49 2.94", "O67": "Mo65 1.83, Mo61 2.03"}, "bader_charges_e": {"Mo60": 0.62, "Mo61": 0.43, "Mo64": 0.33, "Mo65": 0.87, "O67": -1.0}, "work_function_eV": 4.94, "dipole_e_Å": -0.11}, {"state": "the surface after the step", "is": "a minimum", "bonded_neighbours_Å": {"Mo60": "O75 2.04, O69 2.05, 10 Mo at 2.60 to 3.17", "Mo61": "O73 2.02, 10 Mo at 2.60 to 3.18", "Mo64": "O69 2.04, O74 2.05, 10 Mo at 2.60 to 3.17"}, "bader_charges_e": {"Mo60": 0.62, "Mo61": 0.37, "Mo64": 0.62}, "work_function_eV": 5.17, "dipole_e_Å": -0.25}, {"state": "the leaving gas", "is": "a molecule of MoO₂", "lengths_Å": {"Mo65–O67": 1.69}, "bonded_neighbours_Å": {"Mo65": "O66 1.69, O67 1.69", "O67": "Mo65 1.69"}, "bader_charges_e": {"Mo65": 1.67, "O67": -0.84}, "moments_muB": {"molecule": 2.0, "Mo65": 1.92}, "homo_lumo_gap_eV": {"r²SCAN+rVV10": 1.44}}]}, "structures": {"about": "Positions in Å of the reacting groups and the atoms that hold them, with the vacuum along +z. The minima and saddles are r²SCAN+rVV10's. The slab is periodic in its plane, so two bonded atoms may be printed a cell apart.", "the path's start": "Mo49 3.52 5.19 12.73; Mo50 2.78 7.73 12.57; Mo51 1.81 10.24 12.68; Mo60 -0.89 2.58 12.72; Mo61 0.77 5.19 12.68; Mo62 -0.03 7.73 12.70; Mo64 1.77 2.61 12.67; Mo65 1.77 6.53 14.47; O66 1.46 8.50 13.99; O67 0.49 3.55 13.89", "the saddle": "Mo49 3.55 5.24 12.74; Mo50 2.77 7.76 12.60; Mo51 1.82 10.30 12.61; Mo60 -0.92 2.53 12.64; Mo61 0.74 5.13 12.53; Mo62 0.01 7.69 12.67; Mo64 1.77 2.70 12.78; Mo65 1.83 6.06 14.49; O66 1.45 7.95 14.23; O67 0.91 4.35 14.38", "the path's end": "Mo49 3.51 5.22 12.77; Mo50 2.79 7.76 12.52; Mo51 1.80 10.27 12.69; Mo60 -0.91 2.52 12.65; Mo61 0.78 5.12 12.66; Mo62 0.02 7.73 12.70; Mo64 1.73 2.61 12.65; Mo65 1.62 6.62 14.53; O66 1.60 8.60 14.00; O67 0.44 5.24 14.66"}, "run_times": ["search for an adatom's site with the learned potential PET-MAD and D3(BJ), 2 runs (75 atoms): 585 to 799 s each on 16 vCPUs (AMD EPYC).", "r²SCAN+rVV10 relaxation, with the learned potential PET-MAD choosing the steps, 15 runs (72 to 75 atoms): 145 to 682 s each on 16 vCPUs (AMD EPYC, AMD EPYC 9755, Intel Xeon, Intel Xeon 6975P-C).", "r²SCAN+rVV10 single point, with a search for lower electronic states, 19 runs (72 to 75 atoms): 538 to 2,526 s each on 16 vCPUs (AMD EPYC, AMD EPYC 9755, Intel Xeon).", "r²SCAN+rVV10 relaxations of a molecule in the DFT code, from several shapes and spins (3 atoms): 402 s on 8 vCPUs (AMD EPYC).", "starts for a second search with the learned potential PET-MAD and D3(BJ), 2 runs (75 atoms): 144 to 290 s each on 8 vCPUs (AMD EPYC).", "searches for saddles and their ends with a learned potential, and not DFT, 7 runs (75 atoms): 6 to 110 s each on one shared H100.", "single points on a second search's paths with the learned potential PET-MAD and D3(BJ), 2 runs (75 atoms): 48 to 64 s each on 4 vCPUs (AMD EPYC, Intel Xeon).", "search for the step's paths with the learned potential PET-MAD and D3(BJ), 2 runs (75 atoms): 372 to 897 s each on 16 vCPUs (AMD EPYC, Intel Xeon).", "r²SCAN+rVV10 search for saddles and their ends in the DFT code, with the learned potential PET-MAD choosing the steps, 3 runs (75 atoms): 971 to 2,461 s each on 16 vCPUs (AMD EPYC, AMD EPYC 9755).", "relaxations with the learned potential PET-MAD and D3(BJ) (72 atoms): 277 s on 8 vCPUs (Intel Xeon).", "r²SCAN+rVV10 relaxation of a molecule in the DFT code, with the learned potential PET-MAD choosing the steps, 2 runs (3 atoms): 90 to 123 s each on 8 vCPUs (AMD EPYC).", "r²SCAN+rVV10 single point of a molecule in the DFT code, with a search for lower electronic states, 2 runs (3 atoms): 49 to 52 s each on 8 vCPUs (AMD EPYC).", "rev-vdW-DF2 single point of a molecule in the DFT code, with a search for lower electronic states (3 atoms): 47 s on 8 vCPUs (AMD EPYC).", "RPBE single point of a molecule in the DFT code, with a search for lower electronic states (3 atoms): 17 s on 8 vCPUs (AMD EPYC).", "rev-vdW-DF2 single point, with a search for lower electronic states, 2 runs (75 atoms): 689 to 872 s each on 16 vCPUs (AMD EPYC 9755, Intel Xeon Platinum 8488C).", "RPBE single point, with a search for lower electronic states, 2 runs (75 atoms): 717 to 817 s each on 16 vCPUs (AMD EPYC 9755).", "rev-vdW-DF2 single points on 3 structures in the DFT code, with a search for lower electronic states (75 atoms): 2,020 s on 16 vCPUs (AMD EPYC 9755).", "RPBE single points on 3 structures in the DFT code, with a search for lower electronic states (75 atoms): 1,896 s on 16 vCPUs (AMD EPYC 9755).", "r²SCAN+rVV10 force constants by finite differences in the DFT code, 6 runs (72 to 75 atoms): 1,246 to 3,042 s each on 16 vCPUs (AMD EPYC, AMD EPYC 9755).", "r²SCAN+rVV10 force constants by finite differences in the DFT code (3 atoms): 144 s on 8 vCPUs (AMD EPYC).", "search for paths from an adatom's other sides with the learned potential PET-MAD and D3(BJ) (75 atoms): 681 s on 16 vCPUs (AMD EPYC).", "relaxations with a learned potential, and not DFT (75 atoms): 1 s on one shared H100.", "r²SCAN+rVV10 rough relaxation of a proposed saddle across its mode in the DFT code, with the learned potential PET-MAD choosing the steps (75 atoms): 200 s on 16 vCPUs (AMD EPYC 9755).", "rev-vdW-DF2 single points on 2 structures in the DFT code, with a search for lower electronic states (75 atoms): 1,582 s on 16 vCPUs (AMD EPYC 9755).", "RPBE single points on 2 structures in the DFT code, with a search for lower electronic states (75 atoms): 1,205 s on 16 vCPUs (AMD EPYC 9755)."]}